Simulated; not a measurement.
{"formula": "PdIn", "space_group": "Pm-3m", "property": "relaxed structure and ground state", "method": {"name": "r²SCAN", "program": "VASP 6.6.1", "in_general": "The crystal is relaxed with density functional theory in VASP, a plane-wave PAW code, using r²SCAN, a meta-GGA functional, with spin. DFT starts from a learned potential's guess (PET-MAD or PET-OMat) where that lies near the starting structure, and from the starting structure too where the guess goes far. A few collinear magnetic orders are tried wherever a moment survives, and the relaxation keeps the starting symmetry unless such an order lowers it. All this is at 0 K, for perfectly ordered crystals, without zero-point energy, spin–orbit coupling, a Hubbard U or long-range dispersion forces. VASP gives the energies, forces and stresses, and our own optimiser moves the atoms and the cell, with the stress corrected for the finite cutoff."}, "structure": {"cell": {"a": 3.268}, "sites": [["Pd", "1a", 0, 0, 0], ["In", "1b", 0.5, 0.5, 0.5]], "relaxed_in": "r²SCAN", "starting_structure": "a calculated one from the Materials Project", "before_relaxation": {"space_group": "Pm-3m", "cell": {"a": 3.272}, "sites": [["Pd", "1a", 0, 0, 0], ["In", "1b", 0.5, 0.5, 0.5]]}}, "values": {"volume_Å3_per_atom": 17.45, "density_g_per_cm3": 10.52, "formation_energy_eV_per_atom": -0.563, "cohesive_energy_eV_per_atom": 3.81, "band_gap_eV": 0.0, "magnetic_order": "none"}, "notes_on_the_results": {"notes": ["Relaxed PdIn: space group Pm-3m, 2 atoms in the primitive cell, 17.45 Å³ per atom, 10.52 g/cm³", "Neighbours: Pd has 8 In at 2.83 Å and 6 Pd at 3.27 Å. In has 8 Pd at 2.83 Å and 6 In at 3.27 Å.", "Formation energy: −0.563 eV per atom, from fcc Pd (space group Fm-3m, ferromagnetic in r²SCAN, unlike the real metal; the moments lower it by about 10 meV per atom) and tetragonal In (space group I4/mmm).", "Magnetism: no moments. No lower state came from starting with parallel spins.", "Band gap (r²SCAN): none, so it is a metal. The density of states at the Fermi level, averaged over about 0.1 eV, is 0.31 per eV per atom."]}, "run_times": {"this_calculation": ["VASP, r²SCAN single point, 3 runs (2 atoms, light settings): from 16 s (1,024 k-points) to 30 s (1,024 k-points, spin-polarised) on 4 vCPUs (Intel Xeon), summing to 64 s.", "The learned potential PET-OMat, finite-difference Hessian to precondition DFT's relaxation, 2 runs (2 atoms): 7 to 9 s each on 4 vCPUs (Intel Xeon).", "VASP, r²SCAN relaxation, 2 runs (2 atoms): 40 s (1,372 k-points, 2 steps) and 43 s (3,456 k-points, 1 step) on 4 vCPUs (Intel Xeon).", "VASP, r²SCAN single point with band energies (2 atoms, 1,372 k-points, bands at 140 k-points): 46 s on 4 vCPUs (Intel Xeon).", "Together these used 14 vCPU-minutes."]}}